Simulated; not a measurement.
{"series": "Ions by the loss of Br from GeFₙBr2, in the gas", "what_changes": "the number of F ligands, n", "about": "These values are gathered from the members' own records, and the series may have further members that aren't given here. A pair of members is compared in the methods that have both. The methods disagree on it if two put it in opposite orders, each by more than any stated margin, and it's otherwise too close to tell if one is within that margin. Signs are counted likewise. A percentage is null where the mean size is within the margin. Agreement between methods doesn't show that they're right.", "quantities": [{"quantity": "the threshold at 0 K of dissociative attachment, with the electron on what is lost, in eV", "methods_and_checks": ["A threshold is the least energy that an electron has to bring for the parts at rest, with no barrier or resonance calculated, and a negative one means that the step gives out energy. Single points in PySCF, in a triple-zeta basis with diffuse functions (quadruple zeta for CCSD(T)), on ωB97X-D3(BJ) structures, with a shared spin–orbit shift and, unless the value is vertical, zero-point energy. A member may never have been made. Each ion has the lowest form that any start reached. Other isomers weren't searched for, and may lie lower. Thresholds of attachment aren't checked against measurements."], "members": [{"member": "e⁻ + GeBr2 → GeBr + Br⁻", "ωB97M-V": 0.11, "PBE0-D3(BJ)": 0.2, "r²SCAN-D4": 0.19, "B2GP-PLYP-D3(BJ)": 0.2, "CCSD(T)": 0.1}, {"member": "e⁻ + GeFBr2 → GeFBr + Br⁻", "ωB97M-V": -2.03, "PBE0-D3(BJ)": -1.81, "r²SCAN-D4": -1.76, "B2GP-PLYP-D3(BJ)": -1.91, "CCSD(T)": -2.0}, {"member": "e⁻ + GeF2Br2 → GeF2Br + Br⁻", "ωB97M-V": -0.06, "PBE0-D3(BJ)": -0.03, "r²SCAN-D4": -0.09, "B2GP-PLYP-D3(BJ)": 0.04, "CCSD(T)": 0.06}], "agreement": {"margin": 0.05, "all methods": {"on_each_member's_sign": {"agree": 2, "disagree": 1}, "on_each_pair's_order": {"agree": 2, "disagree": 0, "too_close_to_tell": 1}}, "PBE0-D3(BJ) against ωB97M-V": {"on_each_member's_sign": {"agree": 2, "disagree": 0, "too_close_to_tell": 1}, "on_each_pair's_order": {"agree": 3, "disagree": 0}, "mean_difference": 0.113, "mean_absolute_difference_as_percent_of_the_mean_size": 15.5, "mean_absolute_difference_in_changes_between_members_as_percent_of_their_mean_size": 8.9}, "r²SCAN-D4 against ωB97M-V": {"on_each_member's_sign": {"agree": 3, "disagree": 0}, "on_each_pair's_order": {"agree": 3, "disagree": 0}, "mean_difference": 0.107, "mean_absolute_difference_as_percent_of_the_mean_size": 17.3, "mean_absolute_difference_in_changes_between_members_as_percent_of_their_mean_size": 14.0}, "B2GP-PLYP-D3(BJ) against ωB97M-V": {"on_each_member's_sign": {"agree": 2, "disagree": 0, "too_close_to_tell": 1}, "on_each_pair's_order": {"agree": 3, "disagree": 0}, "mean_difference": 0.103, "mean_absolute_difference_as_percent_of_the_mean_size": 14.1, "mean_absolute_difference_in_changes_between_members_as_percent_of_their_mean_size": 1.4}, "CCSD(T) against ωB97M-V": {"on_each_member's_sign": {"agree": 2, "disagree": 1}, "on_each_pair's_order": {"agree": 2, "disagree": 0, "too_close_to_tell": 1}, "mean_difference": 0.0467, "mean_absolute_difference_as_percent_of_the_mean_size": 7.3, "mean_absolute_difference_in_changes_between_members_as_percent_of_their_mean_size": 6.1}}}, {"quantity": "the threshold at 0 K of dissociative ionisation, in eV", "methods_and_checks": ["A threshold is the least energy that an electron has to bring for the parts at rest, with no barrier or resonance calculated, and a negative one means that the step gives out energy. Single points in PySCF, in a triple-zeta basis with diffuse functions (quadruple zeta for CCSD(T)), on ωB97X-D3(BJ) structures, with a shared spin–orbit shift and, unless the value is vertical, zero-point energy. A member may never have been made. Each ion has the lowest form that any start reached. Other isomers weren't searched for, and may lie lower. The check that follows covers only the members that are marked as within it. On 16 measured thresholds of dissociative ionisation (of halomethanes, three hydrides and three carbonyls), ωB97M-V is off by a mean of 0.25 eV (2.1%), which passes the limit of 3% that was set beforehand, as do its trends."], "members": [{"member": "e⁻ + GeBr2 → GeBr⁺ + Br + 2 e⁻", "ωB97M-V": 10.59, "PBE0-D3(BJ)": 10.8, "r²SCAN-D4": 10.91, "B2GP-PLYP-D3(BJ)": 10.69, "CCSD(T)": 10.67}, {"member": "e⁻ + GeFBr2 → GeFBr⁺ + Br + 2 e⁻", "ωB97M-V": 11.55, "PBE0-D3(BJ)": 11.73, "r²SCAN-D4": 11.81, "B2GP-PLYP-D3(BJ)": 11.65, "CCSD(T)": 11.66}, {"member": "e⁻ + GeF2Br2 → GeF2Br⁺ + Br + 2 e⁻", "ωB97M-V": 12.36, "PBE0-D3(BJ)": 12.46, "r²SCAN-D4": 12.52, "B2GP-PLYP-D3(BJ)": 12.42, "CCSD(T)": 12.43}], "agreement": {"margin": 0.05, "all methods": {"on_each_member's_sign": {"agree": 3, "disagree": 0}, "on_each_pair's_order": {"agree": 3, "disagree": 0}}, "PBE0-D3(BJ) against ωB97M-V": {"on_each_member's_sign": {"agree": 3, "disagree": 0}, "on_each_pair's_order": {"agree": 3, "disagree": 0}, "mean_difference": 0.163, "mean_absolute_difference_as_percent_of_the_mean_size": 1.4, "mean_absolute_difference_in_changes_between_members_as_percent_of_their_mean_size": 6.2}, "r²SCAN-D4 against ωB97M-V": {"on_each_member's_sign": {"agree": 3, "disagree": 0}, "on_each_pair's_order": {"agree": 3, "disagree": 0}, "mean_difference": 0.247, "mean_absolute_difference_as_percent_of_the_mean_size": 2.1, "mean_absolute_difference_in_changes_between_members_as_percent_of_their_mean_size": 9.0}, "B2GP-PLYP-D3(BJ) against ωB97M-V": {"on_each_member's_sign": {"agree": 3, "disagree": 0}, "on_each_pair's_order": {"agree": 3, "disagree": 0}, "mean_difference": 0.0867, "mean_absolute_difference_as_percent_of_the_mean_size": 0.8, "mean_absolute_difference_in_changes_between_members_as_percent_of_their_mean_size": 2.3}, "CCSD(T) against ωB97M-V": {"on_each_member's_sign": {"agree": 3, "disagree": 0}, "on_each_pair's_order": {"agree": 3, "disagree": 0}, "mean_difference": 0.0867, "mean_absolute_difference_as_percent_of_the_mean_size": 0.8, "mean_absolute_difference_in_changes_between_members_as_percent_of_their_mean_size": 2.3}}}, {"quantity": "the threshold at 0 K of dissociative attachment, with the electron on what remains, in eV", "methods_and_checks": ["A threshold is the least energy that an electron has to bring for the parts at rest, with no barrier or resonance calculated, and a negative one means that the step gives out energy. Single points in PySCF, in a triple-zeta basis with diffuse functions (quadruple zeta for CCSD(T)), on ωB97X-D3(BJ) structures, with a shared spin–orbit shift and, unless the value is vertical, zero-point energy. A member may never have been made. Each ion has the lowest form that any start reached. Other isomers weren't searched for, and may lie lower. Thresholds of attachment aren't checked against measurements."], "members": [{"member": "e⁻ + GeBr2 → GeBr⁻ + Br", "ωB97M-V": 2.02, "PBE0-D3(BJ)": 2.06, "r²SCAN-D4": 2.04, "B2GP-PLYP-D3(BJ)": 2.11, "CCSD(T)": 1.97}, {"member": "e⁻ + GeFBr2 → GeFBr⁻ + Br", "ωB97M-V": -0.02, "PBE0-D3(BJ)": 0.17, "r²SCAN-D4": 0.24, "B2GP-PLYP-D3(BJ)": 0.12, "CCSD(T)": 0.02}, {"member": "e⁻ + GeF2Br2 → GeF2Br⁻ + Br", "ωB97M-V": -0.68, "PBE0-D3(BJ)": -0.47, "r²SCAN-D4": -0.44, "B2GP-PLYP-D3(BJ)": -0.5, "CCSD(T)": -0.5}], "agreement": {"margin": 0.05, "all methods": {"on_each_member's_sign": {"agree": 2, "disagree": 0, "too_close_to_tell": 1}, "on_each_pair's_order": {"agree": 3, "disagree": 0}}, "PBE0-D3(BJ) against ωB97M-V": {"on_each_member's_sign": {"agree": 2, "disagree": 0, "too_close_to_tell": 1}, "on_each_pair's_order": {"agree": 3, "disagree": 0}, "mean_difference": 0.147, "mean_absolute_difference_as_percent_of_the_mean_size": 16.2, "mean_absolute_difference_in_changes_between_members_as_percent_of_their_mean_size": 6.3}, "r²SCAN-D4 against ωB97M-V": {"on_each_member's_sign": {"agree": 2, "disagree": 0, "too_close_to_tell": 1}, "on_each_pair's_order": {"agree": 3, "disagree": 0}, "mean_difference": 0.173, "mean_absolute_difference_as_percent_of_the_mean_size": 19.1, "mean_absolute_difference_in_changes_between_members_as_percent_of_their_mean_size": 8.9}, "B2GP-PLYP-D3(BJ) against ωB97M-V": {"on_each_member's_sign": {"agree": 2, "disagree": 0, "too_close_to_tell": 1}, "on_each_pair's_order": {"agree": 3, "disagree": 0}, "mean_difference": 0.137, "mean_absolute_difference_as_percent_of_the_mean_size": 15.1, "mean_absolute_difference_in_changes_between_members_as_percent_of_their_mean_size": 3.3}, "CCSD(T) against ωB97M-V": {"on_each_member's_sign": {"agree": 2, "disagree": 0, "too_close_to_tell": 1}, "on_each_pair's_order": {"agree": 3, "disagree": 0}, "mean_difference": 0.0567, "mean_absolute_difference_as_percent_of_the_mean_size": 9.9, "mean_absolute_difference_in_changes_between_members_as_percent_of_their_mean_size": 8.5}}}]}